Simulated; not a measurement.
{"formula": "Bi2CoO6", "space_group": "P4_2/mnm", "property": "relaxed structure and formation energy", "method": {"name": "r²SCAN+U (U = 2.3 eV on Co)", "program": "dft", "known_error": "On oxides and halides with a U in our tests, it missed measured formation enthalpies by 0.03 eV per atom and volumes by 1% on average. Its competing phases and elements may have used any of our builds. Put on one zero, their energies agreed within 0.13 meV per atom in nine of ten, but about one magnetic run in fifty ended in another state."}, "notes": ["A learned potential took the relaxation's first steps, and DFT finished it. No distortion of lower symmetry was looked for, except any that an order of spins or orbitals brings, so the crystal may be unstable against one.", "The values with spin–orbit coupling rest on a further run, with no atom moved and the spins started along c. All the others leave it out. In our tests on four compounds of Pb, formation energies lay 0.12 eV per atom below measured enthalpies on average without the coupling, and 0.03 below with it.", "The hull is built from a list of measured and predicted phases of these elements, in the same method. Most of those were relaxed by a learned potential and then loosely by DFT, which in a few left the potential's cell as it was.", "The energies of the metals with a U, and of O₂, F₂ and Cl₂, each have a shift that is fitted to measured formation enthalpies.", "A label such as O1 counts that element's sites, in the structure's order.", "The formation energy is relative to rhombohedral Bi, Co's fitted energy and O₂'s fitted energy.", "r²SCAN+U can choose the wrong magnetic order, or give one to a crystal that really has none."], "caution": "Some of these results are doubtful; see the notes after them.", "values": {"formation_energy_eV_per_atom": -1.095, "energy_above_hull_meV_per_atom": 44, "band_gap_eV": 0.0, "states_at_fermi_level_per_eV_per_atom": 0.14, "unenhanced_sommerfeld_coefficient_mJ_per_K2_per_mol_of_atoms": 0.32, "density_g_per_cm3": 8.3, "volume_Å3_per_atom": 12.74, "magnetic_order": "antiferromagnetic", "kind_of_order_is_decided_in_this_method": true, "net_moment_μB_per_formula_unit": 0.0, "formation_energy_with_spin_orbit_eV_per_atom": -0.989, "band_gap_with_spin_orbit_eV": 0.0, "states_at_fermi_level_with_spin_orbit_per_eV_per_atom": 0.12, "dimensions_of_bonding": 3, "is_polar": false, "nearest_neighbours_Å": {"Co–O": 2.05, "Bi–O": 2.11}, "neighbours": {"Bi": "6 O (4 at 2.11 and 2 at 2.13 Å) [BiO₆ octahedron, angles 76 to 102°]", "Co": "6 O (2 at 2.05 and 4 at 2.07 Å) [CoO₆ octahedron, angles 78 to 102°]", "O1": "1 Co at 2.05 Å and 2 Bi at 2.13 Å", "O2": "1 Co at 2.07 Å and 2 Bi at 2.11 Å"}, "shortest_distances_of_other_pairs_Å": {"Bi–Co": 3.28, "Bi–Bi": 3.28}, "lowest_mixture_of_other_formulas": [{"formula": "BiO2", "space_group": "C2/c", "share_of_atoms": 0.667, "formation_energy_eV_per_atom": -1.199, "structure_is_from": "the Materials Project"}, {"formula": "Co3O4", "space_group": "Fd-3m", "share_of_atoms": 0.259, "formation_energy_eV_per_atom": -1.309, "structure_is_from": "the Materials Project"}, {"formula": "O2", "share_of_atoms": 0.074}], "energy_above_that_mixture_meV_per_atom": 44}, "structure": {"cell": {"a": 4.829, "c": 9.834}, "sites": [["Bi", "4e", 0, 0, 0.3333], ["Co", "2a", 0, 0, 0], ["O", "4f", 0.3002, 0.3002, 0], ["O", "8j", 0.3093, 0.3093, 0.3358]], "relaxed_in": "r²SCAN+U (U = 2.3 eV on Co)", "before_relaxation": {"source": "a calculated one from the Alexandria database", "space_group": "P4_2/mnm", "cell": {"a": 4.91, "c": 9.947}, "sites": [["Bi", "4e", 0, 0, 0.3332], ["Co", "2a", 0, 0, 0], ["O", "4f", 0.2971, 0.2971, 0], ["O", "8j", 0.3116, 0.3116, 0.3392]]}}, "notes_on_the_results": {"notes": ["The states at the Fermi level are averaged over about 0.1 eV. Its bands overlap so little that this average may be what gives it most of them, so they and the Sommerfeld coefficient are only rough.", "Through its 6 O, Bi shares edges with 1 Bi and 1 Co, and corners with 4 Bi (Bi–O–Bi 127°) and 4 Co. Through its 6 O, Co shares edges with 2 Bi, and corners with 8 Bi.", "Another structure of this formula, one from the Materials Project in space group P321, is level with the crystal, and its volume is about 4% smaller.", "Occupations of the d shells' natural orbitals, out of 1 for each spin, with U = 2.3 eV on Co: Co, majority 1.00, 0.99 × 2, 0.98, 0.97 and minority 0.96, 0.95, 0.13 × 2, 0.05.", "The electrons with a U may settle in several states, and this is the lowest that a search found in this cell.", "Any gap is under 0.05 eV, as the valence and conduction bands touch or nearly do. They are at most 0.01 eV apart.", "With spin–orbit coupling any gap is at most 0.02 eV.", "The crystal comes out as a metal with its U, which suits insulators: a U favours moments, and an order of charges or orbitals that would open a gap can be missed."]}, "run_times": {"relaxation_and_ground_state": ["The learned potential PET-OMat, first guess at the structure, which DFT may not use (18 atoms): 8 s on 4 vCPUs (AMD EPYC).", "r²SCAN+U single point, 10 runs: from 10 s (18 atoms, 72 k-points, light settings) to 49 s (18 atoms, 384 k-points) on 4 vCPUs (Intel Xeon), summing to 3.8 min.", "r²SCAN+U single point, 7 runs (spin-polarised): from 7 s (36 atoms, 36 k-points, light settings) to 42 s (36 atoms, 192 k-points) on 16 vCPUs (AMD EPYC), summing to 2.3 min.", "r²SCAN+U search for the lowest filling of the orbitals, 2 runs (spin-polarised, light settings): 56 s (36 atoms, 12 k-points) and 1.8 min (18 atoms, 18 k-points) on 4 vCPUs (Intel Xeon).", "r²SCAN+U relaxation, 2 runs (18 atoms, 192 k-points): 9 s (6 steps) and 13 s (spin-polarised, 5 steps) on 16 vCPUs (AMD EPYC).", "r²SCAN+U single point with band energies, 3 runs (36 atoms, 192 k-points, spin-polarised): from 77 s (bands at 30 k-points) to 3.9 min (bands at 122 k-points) on 16 vCPUs, summing to 7.9 min.", "r²SCAN+U single point with density of states (36 atoms, 54 k-points, 432-point k-mesh for the density of states, spin-polarised): 89 s on 16 vCPUs (AMD EPYC).", "r²SCAN+U+SOC single point with density of states (36 atoms, 54 k-points, 432-point k-mesh for the density of states): 29 min on 32 vCPUs (Intel Xeon).", "r²SCAN+U+SOC single point with band energies (36 atoms, 54 k-points, bands at 16 k-points): 73 s on 16 vCPUs (AMD EPYC).", "Together these used 19 vCPU-hours."]}}